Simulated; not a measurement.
{"formula": "SrCdGe", "space_group": "Pnma", "property": "surface energy and work function", "of": {"face": "(1 0 0)", "termination": "Sr, with Cd at 1.15 Å beneath it as cut"}, "method": {"name": "r²SCAN on a slab", "program": "dft", "known_error": "In our r²SCAN tests, work functions were 0.2 eV too low on average and up to 0.7 (37 faces of 16 crystals), and five elements' mean surface energies within 21% of measurement; compounds' are untested."}, "notes": ["The surface stress is rough: in our test on one face of a metal, it went from 0.8 to 1.9 N/m with the mesh and the thickness.", "The cut parts a slightly buckled plane of atoms, and a face that ends in the whole plane can have very different values.", "The cut breaks 15.3 Sr–Cd (3.34 to 3.55 Å), 10.2 Sr–Ge (3.34 Å), 5.1 Cd–Ge (2.98 Å) and 5.1 Sr–Sr (3.98 Å) bonds per nm², for the two new faces together.", "The slab is bare and stoichiometric. A learned potential (PET-OMat) chose its cut and starting positions, from which r²SCAN relaxed it. A reconstruction may have been missed, and no other thickness was tried."], "structure": {"cell": {"a": 7.851, "b": 4.645, "c": 8.429}, "sites": [["Sr", "4c", 0.0114, 0.25, 0.1918], ["Cd", "4c", 0.1582, 0.25, 0.5711], ["Ge", "4c", 0.2801, 0.25, 0.8948]], "relaxed_in": "r²SCAN", "starting_structure": "a calculated one from the Materials Project", "slab": {"atoms": 24, "thickness_A": 15.7, "surface_cell": {"a": 4.64, "b": 8.43, "gamma": 90.0}}}, "values": {"surface_energy_J_per_m2": 0.74, "work_function_eV": 1.8, "tensile_surface_stress_averaged_over_directions_N_per_m": 0.8, "outer_atoms_move_out_from_slab_middle_A": {"Sr": -0.17}}, "ground_state": {"method": "r²SCAN", "program": "dft", "energy_above_hull_meV_per_atom": 0, "magnetic_order": "none"}, "run_times": {"this_property": ["The learned potential PET-OMat, first guess at the structure, which DFT may not use (12 atoms): 6 s on 4 vCPUs (AMD EPYC).", "The learned potential PET-OMat, screening and relaxations of candidate slabs, 3 runs (at most 112 atoms): from 47 s (1 face) to 3.7 min (13 faces) on 16 vCPUs (AMD EPYC), summing to 5.5 min.", "r²SCAN relaxation in a fixed cell, 3 runs (24 atoms, cell with vacuum, 5 steps): from 48 s to 73 s (both of those: 40 k-points) on 16 vCPUs (Intel Xeon), summing to 3.1 min.", "r²SCAN single point, 6 runs: from 30 s (12 atoms, 756 k-points) to 65 s (24 atoms, 84 k-points, cell with vacuum) on 16 vCPUs (Intel Xeon), summing to 4.9 min.", "Together these used 3.6 vCPU-hours.", "These runs were for 3 cuts of its faces together."]}}